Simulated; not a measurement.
{"formula": "AgZnF3", "space_group": "R-3", "property": "lattice thermal conductivity", "of": {"temperature_K": 300}, "method": {"name": "the phonons' Boltzmann equation with three-phonon, four-phonon and isotope scattering, and wave-like tunnelling between branches, on forces from r²SCAN", "program": "The DFT code, phono3py 4.13 and FourPhonon 1.3, with our own scripts for the force constants", "known_error": "In our tests near 300 K, some in PBEsol, crystals that were too anharmonic for this method or had imaginary modes came out at 0.3 to 4 times the measured value."}, "notes": ["The crystal is taken as perfectly ordered, and any mixing of its elements on one kind of site, as in a solid solution, would usually lower the conductivity, and greatly if their masses differ widely.", "Wavevectors q are in the reciprocal axes of the conventional cell.", "The remaining notes are on the crystal's structure and ground state.", "r²SCAN puts Cu's and Ag's filled d levels too high, so such a compound's gap is typically 1 to 2 eV too narrow, and can close."], "caution": "Some of these results are doubtful; see the notes after them.", "values": {"conductivity_W_per_m_K": null}, "structure": {"cell": {"a": 5.384, "c": 16.433}, "sites": [["Ag", "6c", 0, 0, 0.1438], ["Zn", "6c", 0, 0, 0.3402], ["F", "18f", 0.01, 0.3873, 0.9305]], "relaxed_in": "r²SCAN", "starting_structure": "a calculated one from the Alexandria database"}, "ground_state": {"method": "r²SCAN", "program": "dft", "energy_above_hull_meV_per_atom": 27, "magnetic_order": "none"}, "notes_on_the_results": {"notes": ["The conductivity isn't settled, since at 300 K the calculated widths of its phonons are on average 9.6% of their frequencies, and we trust this perturbation theory only up to 8%. The fitted force constants give no imaginary phonon.", "The solution itself came to 1.13 W/(m K), as a mean over directions. That and the figures below may be far off, and count as no values. In our tests, crystals that were too anharmonic mostly came out at 0.4 to 0.9 times their measured conductivities, but CuI at 4 times. The force constants were fitted to the forces in 142 randomly displaced supercells, with Born charges found by perturbation theory with r²SCAN.", "By direction, the solution came to 1.25 W/(m K) in the plane of a and b, and 0.90 along c.", "The heat capacity is 2.71 MJ/(m³ K). In displacements as large as classical thermal motion's, the cubic forces are 26% of the harmonic ones. The strongest bonds set that figure, which says little of a loosely held atom. Over all the modes, most of which carry little heat, the phonons' widths are on average 9.6% of their frequencies. Four-phonon collisions make 24% of the scattering of those that carry the heat.", "Half of the heat is carried by phonons below 35 cm⁻¹, and nine tenths below 179, in a spectrum that reaches 445. Half is carried by free paths of over 6.6 nm, in modes that hold 0.82% of the heat capacity. Half is carried by phonons that are faster than 1.6 km/s, and half by those that live longer than 3.9 ps. These medians follow whichever modes still carry the heat, so more scattering can raise them.", "By frequency, in steps of 50 cm⁻¹ from zero, the shares of the heat are 66, 16, 6, 3, 1 and 4%, with 4% above 300. By branch, counted from the lowest at each wavevector, the first 6 carry 19, 24, 28, 3, 3 and 3%, and the other 24 together 20%.", "These are the 8 modes with the largest shares of the heat on this mesh of 1,089 wavevectors, each with its number of equivalent wavevectors, its frequency, speed and lifetime, and their joint share: branch 3 at q = (1/11, 0, 0), ×6, 28 cm⁻¹, 4.1 km/s, 17 ps, 11.7%; branch 2 at q = (1/11, 0, 0), ×6, 11 cm⁻¹, 1.7 km/s, 38 ps, 4.5%; branch 3 at q = (1/11, 0, 1/3), ×6, 37 cm⁻¹, 3.8 km/s, 5.3 ps, 2.9%; branch 3 at q = (0, 0, 1/3), ×2, 28 cm⁻¹, 4.0 km/s, 10 ps, 2.5%; branch 3 at q = (0, 1/11, 1/3), ×6, 37 cm⁻¹, 3.7 km/s, 4.6 ps, 2.4%; branch 3 at q = (1/11, 1/11, 0), ×6, 46 cm⁻¹, 3.5 km/s, 5.4 ps, 2.1%; branch 1 at q = (0, 1/11, 1/3), ×6, 12 cm⁻¹, 1.8 km/s, 17 ps, 2.1%; branch 2 at q = (1/11, 0, 1/3), ×6, 15 cm⁻¹, 1.6 km/s, 18 ps, 1.8%. The modes nearest Γ also stand for the longer waves that the mesh misses, so their shares, and those of the lowest frequencies, depend on the mesh. The four-phonon rates are sampled at random, so the lifetime and share of a mode that is scattered mostly that way can be far off.", "It would be 20% higher without four-phonon scattering, the same with one isotope of each element, and the same by relaxation times. Tunnelling between modes gives 38% of it, or 0.43 W/(m K), which is left out of the shares of the heat above. Our own correction for the longest sound waves, which phono3py's mesh samples poorly, gives 8% of the conductivity. In grains of 100 nm, whose walls scatter every phonon, it is 1.02 W/(m K), or 90% as much. That includes 0.43 W/(m K) of tunnelling, which was calculated again with the walls' scattering added to the modes' widths. Of the heat in those grains, tunnelling aside, half is carried below 37 cm⁻¹ and nine tenths below 200, and the lowest three branches carry 66%. With tunnelling, the conductivity within such a grain is 1.12 W/(m K) along a, 1.12 along b and 0.84 along c. Tunnelling isn't calculated again for the mean values without four-phonon scattering and with one isotope of each element, but is held at 0.43 W/(m K).", "By the fitted force constants, the lowest optical mode at Γ is 72 cm⁻¹, moving the atoms mostly perpendicular to c, with 94% of its kinetic energy on Ag; and the lowest mode of the waves that double the cell, at q = (1/2, 0, 1/2), is 27 cm⁻¹, moving the atoms mostly perpendicular to c, with 55% of its kinetic energy on Ag, 27% on F and 18% on Zn. Under 40 cm⁻¹ the fit can be off by tens of cm⁻¹, and can hide a weak instability. A mode can be low because its atoms are heavy, so these shares needn't show which atom is held most loosely.", "At 300 K its phonons are strongly damped. Heat then also shifts their frequencies, which is left out, and can change the value by a third or more.", "A separate calculation of its harmonic spectrum, by frozen waves, found no imaginary mode at its own wavevectors.", "The remaining notes are on the crystal's structure and ground state.", "The crystal lies 27 meV per atom above another structure of this formula, one built by analogy in space group R-3c."]}, "run_times": {"this_property": ["Drawing of randomly displaced supercells: 1 s on 4 vCPUs (AMD EPYC).", "r²SCAN single point, 68 runs: from 5 s (50 atoms, 2×2×2 k-mesh) to 40 s (50 atoms, 3×3×3 k-mesh) on 16 vCPUs, summing to 14 min.", "r²SCAN single point, 78 runs: from 8 s (30 atoms, 12 k-points) to 52 s (30 atoms, 18 k-points) on 4 vCPUs, summing to 23 min.", "r²SCAN DFPT permittivity and Born charges with their ground state (10 atoms, 100 k-points, further k-points of its own for the field's response): 23 s on 16 vCPUs (Intel Xeon).", "phono3py and FourPhonon, phonon Boltzmann transport with three-phonon scattering and randomly sampled four-phonon processes, after a fit of force constants to given forces (10 atoms, 1,089 three-phonon q-points): 4.0 min on 16 vCPUs (AMD EPYC).", "Together these used 6.5 vCPU-hours."]}}